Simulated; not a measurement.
{"formula": "YRhSi", "space_group": "Pnma", "property": "shifts of the vibrations at Γ with pressure", "method": {"name": "harmonic modes at Γ, from force constants by perturbation theory in r²SCAN, in cells with 2% less and more volume, with the shape and atoms relaxed", "program": "The DFT code, with our own scripts for the modes and their slopes", "known_error": "In our only test on a metal, Sb, the slope was nearly twice the measured one, while in 14 insulators without moments, half of 62 measured slopes, all under 10 cm⁻¹ per GPa, were met within 0.4."}, "notes": ["A Grüneisen parameter is −d ln ν/d ln V, and a slope is that times the frequency over the bulk modulus, both at zero pressure and 0 K.", "In our tests, two codes' Grüneisen parameters differed by up to 0.15 for lines above 170 cm⁻¹, and mostly by up to 0.4 for those from 90 to 150, and none under 90 was compared. For a line near 90 cm⁻¹ that pressure softens fast, they were −5.9 and −4.4.", "In our tests on 20 non-magnetic metals in r²SCAN, 1.5 times the k-points along each axis changed the highest line's Grüneisen parameter by 3% or less in 18, and by 10 and 14% in the other two.", "The k-points can move a metal's low modes far: in our tests a denser mesh raised one by half in one metal, and made a large imaginary one real in another."], "caution": "Some of these results are doubtful; see the notes after them.", "values": {"highest_mode_slope_cm-1_per_GPa": 3.4, "highest_mode_gruneisen_parameter": 1.32, "least_gruneisen_parameter_of_modes_from_50_cm-1": 1.0, "modes": [{"frequency_cm-1": 113, "symmetry": "B3g", "allowed_in": "Raman", "gruneisen_parameter": 1.5, "slope_cm-1_per_GPa": 1.3, "kinetic_energy_and_motion": "Rh 85%"}, {"frequency_cm-1": 117, "symmetry": "Ag", "allowed_in": "Raman", "gruneisen_parameter": 1.0, "slope_cm-1_per_GPa": 0.9, "kinetic_energy_and_motion": "Rh 88%"}, {"frequency_cm-1": 118, "symmetry": "B2g", "allowed_in": "Raman", "gruneisen_parameter": 3.2, "slope_cm-1_per_GPa": 2.9, "kinetic_energy_and_motion": "Rh 85%"}, {"frequency_cm-1": 120, "symmetry": "Au", "allowed_in": "neither Raman nor infrared", "gruneisen_parameter": 2.0, "slope_cm-1_per_GPa": 1.8, "kinetic_energy_and_motion": "Rh 78%, Y 18%"}, {"frequency_cm-1": 122, "symmetry": "Ag", "allowed_in": "Raman", "gruneisen_parameter": 2.0, "slope_cm-1_per_GPa": 1.9, "kinetic_energy_and_motion": "Y 84%"}, {"frequency_cm-1": 123, "symmetry": "B1u", "allowed_in": "infrared", "gruneisen_parameter": 2.4, "slope_cm-1_per_GPa": 2.3, "kinetic_energy_and_motion": "Rh 78%"}, {"frequency_cm-1": 126, "symmetry": "B1g", "allowed_in": "Raman", "gruneisen_parameter": 1.5, "slope_cm-1_per_GPa": 1.5, "kinetic_energy_and_motion": "Rh 91%"}, {"frequency_cm-1": 126, "symmetry": "B3u", "allowed_in": "infrared", "gruneisen_parameter": 2.8, "slope_cm-1_per_GPa": 2.7, "kinetic_energy_and_motion": "Y 49%, Rh 48%"}, {"frequency_cm-1": 132, "symmetry": "B3u", "allowed_in": "infrared", "gruneisen_parameter": 2.6, "slope_cm-1_per_GPa": 2.6, "kinetic_energy_and_motion": "Rh 53%, Y 39%"}, {"frequency_cm-1": 137, "symmetry": "B1g", "allowed_in": "Raman", "gruneisen_parameter": 1.6, "slope_cm-1_per_GPa": 1.7, "kinetic_energy_and_motion": "Y 81%"}, {"frequency_cm-1": 139, "symmetry": "B2g", "allowed_in": "Raman", "gruneisen_parameter": 1.5, "slope_cm-1_per_GPa": 1.6, "kinetic_energy_and_motion": "Y 54%, Rh 39%"}, {"frequency_cm-1": 143, "symmetry": "Ag", "allowed_in": "Raman", "gruneisen_parameter": 1.2, "slope_cm-1_per_GPa": 1.4, "kinetic_energy_and_motion": "Rh 78%, Y 22%"}, {"frequency_cm-1": 150, "symmetry": "B1u", "allowed_in": "infrared", "gruneisen_parameter": 2.1, "slope_cm-1_per_GPa": 2.4, "kinetic_energy_and_motion": "Y 53%, Rh 43%"}, {"frequency_cm-1": 153, "symmetry": "Au", "allowed_in": "neither Raman nor infrared", "gruneisen_parameter": 1.8, "slope_cm-1_per_GPa": 2.1, "kinetic_energy_and_motion": "Y 81%, Rh 19%"}, {"frequency_cm-1": 155, "symmetry": "Ag", "allowed_in": "Raman", "gruneisen_parameter": 1.7, "slope_cm-1_per_GPa": 2.1, "kinetic_energy_and_motion": "Y 74%"}, {"frequency_cm-1": 159, "symmetry": "B2u", "allowed_in": "infrared", "gruneisen_parameter": 2.0, "slope_cm-1_per_GPa": 2.5, "kinetic_energy_and_motion": "Y 51%, Rh 48%"}, {"frequency_cm-1": 162, "symmetry": "B3u", "allowed_in": "infrared", "gruneisen_parameter": 1.8, "slope_cm-1_per_GPa": 2.2, "kinetic_energy_and_motion": "Y 61%, Rh 39%"}, {"frequency_cm-1": 164, "symmetry": "B2g", "allowed_in": "Raman", "gruneisen_parameter": 1.6, "slope_cm-1_per_GPa": 2.0, "kinetic_energy_and_motion": "Rh 69%, Y 27%"}, {"frequency_cm-1": 169, "symmetry": "B3g", "allowed_in": "Raman", "gruneisen_parameter": 2.0, "slope_cm-1_per_GPa": 2.7, "kinetic_energy_and_motion": "Y 88%"}, {"frequency_cm-1": 185, "symmetry": "B2g", "allowed_in": "Raman", "gruneisen_parameter": 1.4, "slope_cm-1_per_GPa": 2.0, "kinetic_energy_and_motion": "Y 94%"}, {"frequency_cm-1": 190, "symmetry": "B1u", "allowed_in": "infrared", "gruneisen_parameter": 1.58, "slope_cm-1_per_GPa": 2.3, "kinetic_energy_and_motion": "Y 82%, Rh 17%"}, {"frequency_cm-1": 248, "symmetry": "Ag", "allowed_in": "Raman", "gruneisen_parameter": 2.37, "slope_cm-1_per_GPa": 4.5, "kinetic_energy_and_motion": "Si 88%; stretches Rh–Si"}, {"frequency_cm-1": 250, "symmetry": "B1u", "allowed_in": "infrared", "gruneisen_parameter": 1.98, "slope_cm-1_per_GPa": 3.8, "kinetic_energy_and_motion": "Si 82%; stretches Rh–Si"}, {"frequency_cm-1": 274, "symmetry": "B3u", "allowed_in": "infrared", "gruneisen_parameter": 1.78, "slope_cm-1_per_GPa": 3.8, "kinetic_energy_and_motion": "Si 90%; stretches Rh–Si"}, {"frequency_cm-1": 294, "symmetry": "B2g", "allowed_in": "Raman", "gruneisen_parameter": 1.59, "slope_cm-1_per_GPa": 3.6, "kinetic_energy_and_motion": "Si 87%; stretches Rh–Si"}, {"frequency_cm-1": 304, "symmetry": "B1u", "allowed_in": "infrared", "gruneisen_parameter": 1.52, "slope_cm-1_per_GPa": 3.6, "kinetic_energy_and_motion": "Si 87%; stretches Rh–Si"}, {"frequency_cm-1": 304, "symmetry": "B3u", "allowed_in": "infrared", "gruneisen_parameter": 1.46, "slope_cm-1_per_GPa": 3.4, "kinetic_energy_and_motion": "Si 87%; stretches Rh–Si"}, {"frequency_cm-1": 313, "symmetry": "Au", "allowed_in": "neither Raman nor infrared", "gruneisen_parameter": 1.25, "slope_cm-1_per_GPa": 3.0, "kinetic_energy_and_motion": "Si 96%; stretches Rh–Si"}, {"frequency_cm-1": 321, "symmetry": "B3g", "allowed_in": "Raman", "gruneisen_parameter": 1.32, "slope_cm-1_per_GPa": 3.3, "kinetic_energy_and_motion": "Si 95%; stretches Rh–Si"}, {"frequency_cm-1": 323, "symmetry": "B2u", "allowed_in": "infrared", "gruneisen_parameter": 1.3, "slope_cm-1_per_GPa": 3.2, "kinetic_energy_and_motion": "Si 87%; stretches Rh–Si"}, {"frequency_cm-1": 326, "symmetry": "Ag", "allowed_in": "Raman", "gruneisen_parameter": 1.48, "slope_cm-1_per_GPa": 3.7, "kinetic_energy_and_motion": "Si 92%; stretches Rh–Si"}, {"frequency_cm-1": 331, "symmetry": "B2g", "allowed_in": "Raman", "gruneisen_parameter": 1.33, "slope_cm-1_per_GPa": 3.4, "kinetic_energy_and_motion": "Si 96%; stretches Rh–Si"}, {"frequency_cm-1": 335, "symmetry": "B1g", "allowed_in": "Raman", "gruneisen_parameter": 1.32, "slope_cm-1_per_GPa": 3.4, "kinetic_energy_and_motion": "Si 88%; stretches Rh–Si"}], "bulk_modulus_GPa": 130, "percent_change_of_axes_for_1_percent_of_volume": {"a": 0.29, "b": 0.23, "c": 0.48}}, "structure": {"cell": {"a": 6.894, "b": 4.228, "c": 7.402}, "sites": [["Y", "4c", -0.0002, 0.25, 0.1907], ["Rh", "4c", 0.3477, 0.25, 0.9317], ["Si", "4c", 0.2026, 0.25, 0.6027]], "relaxed_in": "r²SCAN", "starting_structure": "a calculated one from the Materials Project"}, "ground_state": {"method": "r²SCAN", "program": "dft", "energy_above_hull_meV_per_atom": 0, "magnetic_order": "none"}, "notes_on_the_results": {"notes": ["If it's really a metal, free electrons largely hide the infrared lines.", "A separate calculation of its harmonic spectrum, by frozen waves, found no imaginary mode at its own wavevectors."]}, "run_times": {"this_property": ["r²SCAN relaxation in a fixed cell, 6 runs (12 atoms, 400 k-points): from 15 s (3 steps) to 21 s (4 steps) on 16 vCPUs (AMD EPYC), summing to 1.7 min.", "r²SCAN DFPT Γ-point phonons with their ground state, 3 runs (12 atoms, 400 k-points): 12 to 18 min each on 16 vCPUs (AMD EPYC), summing to 43 min.", "Together these used 12 vCPU-hours."]}}